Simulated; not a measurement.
{"formula": "BaPdMoO6", "space_group": "P312", "property": "band gap under pressure", "method": {"name": "r²SCAN, from cells of slightly less and more volume with the shape and atoms relaxed, at 0 K", "program": "dft", "known_error": "In our tests of r²SCAN on nine mostly stiff crystals without moments, the gap's dE/d ln V was on average 1.0 eV from the measured one and its dE/dP 7 meV per GPa, though a soft crystal's error per GPa can be many times that."}, "notes": ["The remaining notes are on the crystal's structure and ground state.", "In our tests on compounds of Rh, Ir, Pd, Pt or Au with oxygen or a halogen, the gap in r²SCAN was typically 30 to 50% narrower than HSE06's, which may itself be too wide."], "caution": "Some of these results are doubtful; see the notes after them.", "structure": {"cell": {"a": 5.258, "c": 5.682}, "sites": [["Ba", "1a", 0, 0, 0], ["Pd", "1d", "1/3", "2/3", 0.5], ["Mo", "1f", "2/3", "1/3", 0.5], ["O", "6l", 0.3911, 0.0107, 0.3097]], "relaxed_in": "r²SCAN", "starting_structure": "a calculated one from the Alexandria database"}, "values": {"gap_slope_with_pressure_meV_per_GPa": 5.3, "gap_slope_with_log_volume_eV": -0.47, "least_direct_gap_slope_with_log_volume_eV": -0.5, "hydrostatic_bulk_modulus_GPa": 88.8}, "ground_state": {"method": "r²SCAN", "program": "dft", "energy_above_hull_meV_per_atom": 123, "band_gap_eV": 1.68, "magnetic_order": "none"}, "notes_on_the_results": {"notes": ["With 2% less and more volume (steps of 0.02 in ln V), and the shape and atoms relaxed, the pressure changes by +1.86 and −1.69 GPa, which is a bulk modulus of 88.8 GPa. Each 1% of volume changes a by 0.18% and c by 0.65%.", "The r²SCAN gap changes by +8 meV when squeezed and by −10 meV when stretched, so dE/d ln V is −0.47 eV and dE/dP is 5.3 meV per GPa.", "The least direct gap changes by +9 meV when squeezed and by −11 meV when stretched, so its dE/d ln V is −0.50 eV and its dE/dP is 5.6 meV per GPa.", "A slope of under 1 eV in the volume is within the method's error, so even its sign is unsure."]}, "run_times": {"this_property": ["r²SCAN relaxation in a fixed cell, 5 runs (9 atoms, 7×7×7 k-mesh): from 5 s (1 step) to 11 s (4 steps) on 16 vCPUs, summing to 43 s.", "r²SCAN single point with band energies, 3 runs (9 atoms, 81 k-points, bands at 42 k-points): 10 to 11 s each on 4 vCPUs (AMD EPYC), summing to 32 s.", "Together these used 14 vCPU-minutes."]}}